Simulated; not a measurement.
{"material": "amorphous SiO₂/largely crystalline HfO₂ with an oxide layer of 75% Ba and 25% Sr", "family": "dipole layers between amorphous silica and largely crystalline hafnia", "design": {"dopant": "Sr", "codopant": "Ba", "share": 75}, "added_cations_1e14_per_cm2": {"Ba": 5.44, "Sr": 1.81}, "method": "Learned potentials made this structure. NEP89 quenched the two films, and PET-MAD relaxed them, and then, with every mass set to 25 u, melted the middle of the stack at 5000 K, held it at 3200 K for 4.5 ps, cooled it to 1400 K in 9 ps and then to 100 K, and relaxed it. r²SCAN at 500 eV (PAW, Γ point, dipole correction) then relaxed it for up to 12 steps, towards 0.12 eV/Å. Atoms tagged 0 stayed where the potentials put them, and those tagged 2 moved as one body. The undoped stacks' and crystalline oxides' values were calculated beforehand in the DFT code, with the same PAW files. A threshold shift is the vacuum step of a blank, which is the same stack with a layer of HfO₂, less this stack's.", "check_against_measurements": "This method missed its check: for six elements, differences between mean shifts were 0.32 V off, where 0.25 was allowed and predicting no change gives 0.44. That supports a large change's direction, and not its size. The other quantities are unchecked. No measured shift was compared for Ba. Measured with Sr alone, in other stacks: the most negative of five caps of unknown dose (Kirsch et al., Applied Physics Letters, 2008), whose shifts were 0.25 to 0.6 V in size (Sivasubramani et al., VLSI Symposium 2007).", "limits": "There is no silicon channel, gate metal or fixed charge, and the layer was put at the interface by hand. The potentials have no explicit long-range electrostatics. PET-MAD's energies favour large dipoles more than r²SCAN's do, so it probably exaggerates differences between layers. The slab's free faces can set its gap. The melt's height is fixed by an assumed volume for each oxide, which the added thickness mostly repeats.", "note": "This is one small glass. Its step scatters from glass to glass by 0.6 to 1.2 V, depending on the layer, so only the mean of many is a prediction. A state's shares are as the DFT code divides it among the atoms, and another division would give other shares.", "zero_of_the_shifts": "The blank only adds HfO₂ to HfO₂, which should shift nothing, yet its vacuum step lies 0.26 ± 0.05 V from that of the stack with no layer, for an unknown cause. So the zero of these shifts is unsure by about that much, and those from the blank were mostly more negative than the measured ones.", "threshold_shift_of_all_cells_V": {"mean": -1.369, "standard_error": 0.078, "cells": 128, "mean_from_the_stack_with_no_layer": -1.104}, "r2SCAN": {"vacuum_step_hafnia_less_silica_eV": -0.106, "slab_gap_eV": 3.297, "highest_filled_state_shares": {"O": 0.95, "Si": 0.02, "Hf": 0.0, "Ba": 0.02, "Sr": 0.0}, "lowest_empty_state_shares": {"O": 0.61, "Si": 0.08, "Hf": 0.02, "Ba": 0.16, "Sr": 0.13}, "threshold_shift_V": -1.893, "largest_force_left_eV_per_angstrom": 0.075, "dopants": {"Ba": {"effective_coordination_number": 4.88, "oxygen_bond_angstrom": 2.652, "share_of_its_oxygens_on_Si": 0.63, "share_of_its_oxygens_on_Hf": 0.56}, "Sr": {"effective_coordination_number": 4.71, "oxygen_bond_angstrom": 2.449, "share_of_its_oxygens_on_Si": 0.9, "share_of_its_oxygens_on_Hf": 0.3}}, "Si_O_Si_bridges": 39, "oxygens_on_one_Si": 18, "O_O_bonds": 0}, "HSE06_on_that_structure": {"vacuum_step_hafnia_less_silica_eV": -0.182, "slab_gap_eV": 4.237}, "structure_from_the_learned_potentials": {"cell_angstrom": [10.5, 10.5, 30.0], "elements": "O O O O Si O O Si O O O Si O O Si O O Si O O O O O O O O O O Si O Si O Si O O Si O Si O O O O Si O Si O O Si O O Si Si Si O O Si O O O O O Si Si O Si Si O Si Si Si O O O O O O O O O O O Hf Hf O Hf Hf O O O O O O O O O O O O O Hf O Hf O Hf O O O Hf O O O O Hf O O O O O Hf O Hf O Hf Hf Hf Hf Hf Hf Hf Hf O O O Hf Hf O O Hf O O O Hf O Hf Ba Ba Ba O O O O Ba O O Ba Sr O Sr Ba O", "tags": "1011110101001111001100110100100110001000100101010101011100000001010010011121111122212121112221212222221212111222111122121121111121221222222211121111111111111111", "positions_angstrom": [[1.13, 1.98, 10.112], [8.316, 8.392, 5.677], [4.365, 3.825, 16.896], [4.126, 0.041, 13.21], [0.234, 3.209, 10.856], [10.337, 6.205, 12.754], [6.318, 6.711, 5.498], [4.814, 3.718, 10.636], [1.421, 1.264, 5.752], [6.567, 0.756, 10.399], [6.534, 1.057, 6.177], [5.37, 5.598, 6.19], [4.016, 0.359, 10.632], [4.306, 5.155, 9.87], [2.232, 8.356, 10.218], [0.123, 2.704, 12.353], [9.181, 1.003, 5.819], [1.27, 0.757, 9.049], [7.308, 6.899, 13.403], [8.791, 6.019, 15.41], [0.269, 9.429, 5.953], [5.67, 9.144, 5.985], [0.979, 4.691, 10.813], [5.76, 9.073, 11.527], [2.613, 5.385, 7.793], [7.077, 3.692, 17.611], [7.86, 4.992, 8.355], [8.038, 2.604, 7.535], [5.72, 2.926, 17.127], [3.978, 0.631, 5.953], [2.709, 4.539, 6.409], [9.305, 6.132, 10.328], [4.298, 9.749, 11.85], [3.137, 3.019, 6.706], [5.168, 0.045, 8.251], [8.206, 8.943, 8.577], [1.489, 9.781, 9.775], [0.126, 0.5, 6.336], [1.202, 4.577, 5.817], [2.591, 0.856, 8.123], [3.859, 3.277, 11.857], [9.595, 8.329, 7.999], [6.825, 8.054, 6.26], [3.132, 8.644, 11.551], [2.78, 1.459, 6.622], [4.837, 2.54, 9.431], [8.992, 4.563, 6.015], [0.239, 6.103, 11.248], [10.44, 6.802, 6.025], [7.934, 10.325, 12.537], [10.389, 5.257, 6.498], [0.885, 1.988, 17.27], [3.793, 6.082, 8.634], [1.051, 7.372, 10.665], [9.398, 3.514, 9.97], [7.154, 9.962, 11.232], [3.939, 5.173, 5.521], [8.042, 10.459, 8.012], [7.034, 8.044, 7.889], [0.086, 0.824, 7.948], [4.993, 6.322, 7.591], [9.786, 8.22, 6.383], [7.77, 4.099, 7.005], [8.005, 8.972, 10.18], [9.235, 4.966, 9.224], [5.143, 0.966, 9.605], [6.305, 4.276, 6.347], [5.329, 0.082, 6.628], [7.288, 5.903, 14.724], [7.97, 1.132, 6.9], [10.423, 5.112, 8.132], [3.215, 7.54, 9.175], [2.289, 2.18, 18.12], [7.115, 3.729, 20.714], [5.858, 7.162, 24.447], [1.996, 5.199, 18.443], [1.959, 3.562, 20.393], [4.807, 8.551, 18.536], [2.085, 8.914, 18.374], [5.81, 1.775, 16.017], [8.621, 1.91, 22.685], [1.901, 8.907, 24.074], [4.487, 0.159, 22.974], [9.863, 0.309, 20.858], [9.734, 3.661, 22.974], [3.416, 3.735, 18.895], [5.899, 5.405, 22.491], [5.072, 2.202, 18.58], [7.48, 5.804, 19.441], [4.96, 7.168, 20.907], [8.3, 7.157, 24.5], [3.048, 0.158, 24.498], [3.372, 5.409, 22.686], [4.965, 0.264, 20.785], [0.607, 7.16, 24.446], [4.613, 3.604, 20.743], [5.858, 3.658, 24.449], [0.65, 8.907, 22.489], [3.048, 3.658, 24.502], [1.9, 5.408, 24.074], [8.299, 0.158, 24.498], [7.153, 8.907, 24.075], [4.533, 5.504, 18.924], [1.901, 1.906, 24.074], [10.185, 7.083, 20.904], [0.649, 5.409, 22.487], [10.421, 1.523, 18.574], [1.049, 8.759, 20.404], [2.144, 7.049, 20.228], [3.371, 1.91, 22.685], [8.623, 8.908, 22.685], [8.62, 5.409, 22.684], [0.916, 5.747, 16.717], [9.881, 3.71, 20.711], [9.954, 5.282, 18.524], [0.173, 7.652, 16.317], [8.299, 3.66, 24.501], [5.899, 1.9, 22.492], [8.412, 3.996, 19.145], [0.648, 1.899, 22.49], [0.444, 9.345, 17.214], [7.39, 9.29, 19.588], [7.151, 1.906, 24.076], [5.644, 8.97, 20.306], [3.307, 7.146, 18.529], [0.677, 5.372, 20.224], [0.958, 1.751, 20.41], [5.858, 5.362, 20.42], [4.486, 3.66, 22.978], [6.037, 2.041, 20.385], [3.048, 7.158, 24.499], [5.899, 8.906, 22.491], [9.031, 10.038, 17.125], [9.737, 0.159, 22.972], [7.151, 5.408, 24.076], [3.371, 8.908, 22.684], [0.608, 3.66, 24.443], [4.486, 7.16, 22.975], [5.859, 0.159, 24.447], [0.607, 0.159, 24.446], [1.974, 0.115, 20.52], [8.819, 0.087, 19.073], [0.284, 3.264, 16.541], [9.737, 7.159, 22.972], [6.381, 2.15, 13.377], [4.026, 5.425, 14.925], [9.324, 8.252, 13.89], [7.729, 1.741, 19.362], [6.277, 3.986, 11.19], [1.203, 0.606, 16.39], [2.74, 6.824, 16.687], [3.945, 0.148, 17.083], [1.468, 5.091, 15.039], [10.146, 8.933, 19.024], [6.668, 6.438, 11.09], [2.392, 1.631, 12.438], [7.044, 4.364, 14.249], [9.905, 4.156, 14.251], [7.882, 7.358, 17.531], [6.187, 6.518, 15.752]]}, "structure_after_r2SCAN": {"cell_angstrom": [10.5, 10.5, 30.0], "elements": "O O O O Si O O Si O O O Si O O Si O O Si O O O O O O O O O O Si O Si O Si O O Si O Si O O O O Si O Si O O Si O O Si Si Si O O Si O O O O O Si Si O Si Si O Si Si Si O O O O O O O O O O O Hf Hf O Hf Hf O O O O O O O O O O O O O Hf O Hf O Hf O O O Hf O O O O Hf O O O O O Hf O Hf O Hf Hf Hf Hf Hf Hf Hf Hf O O O Hf Hf O O Hf O O O Hf O Hf Ba Ba Ba O O O O Ba O O Ba Sr O Sr Ba O", "tags": "1011110101001111001100110100100110001000100101010101011100000001010010011121111122212121112221212222221212111222111122121121111121221222222211121111111111111111", "positions_angstrom": [[1.114, 1.971, 10.117], [8.316, 8.392, 5.677], [4.076, 4.817, 16.72], [3.953, 0.012, 13.22], [0.259, 3.226, 10.849], [10.458, 6.363, 12.628], [6.318, 6.711, 5.498], [4.872, 3.753, 10.583], [1.421, 1.264, 5.752], [6.576, 0.809, 10.344], [6.534, 1.057, 6.177], [5.37, 5.598, 6.19], [4.022, 0.411, 10.627], [4.302, 5.185, 9.877], [2.289, 8.375, 10.141], [0.187, 2.794, 12.372], [9.181, 1.003, 5.819], [1.27, 0.757, 9.049], [7.636, 7.374, 13.303], [9.05, 6.526, 15.388], [0.269, 9.429, 5.953], [5.67, 9.144, 5.985], [1.008, 4.705, 10.746], [5.779, 9.193, 11.602], [2.613, 5.385, 7.793], [6.805, 4.564, 17.424], [7.86, 4.992, 8.355], [8.038, 2.604, 7.535], [5.405, 3.886, 16.951], [3.978, 0.631, 5.953], [2.709, 4.539, 6.409], [9.323, 6.159, 10.289], [4.27, 9.807, 11.844], [3.137, 3.019, 6.706], [5.168, 0.045, 8.251], [8.206, 8.943, 8.577], [1.509, 9.786, 9.753], [0.126, 0.5, 6.336], [1.202, 4.577, 5.817], [2.591, 0.856, 8.123], [3.968, 3.306, 11.828], [9.595, 8.329, 7.999], [6.825, 8.054, 6.26], [3.182, 8.624, 11.486], [2.78, 1.459, 6.622], [4.858, 2.577, 9.381], [8.992, 4.563, 6.015], [0.296, 6.143, 11.13], [10.44, 6.802, 6.025], [8.032, 10.522, 12.446], [10.389, 5.257, 6.498], [0.628, 2.936, 17.166], [3.793, 6.082, 8.634], [1.101, 7.369, 10.478], [9.4, 3.529, 9.994], [7.167, 10.062, 11.228], [3.939, 5.173, 5.521], [8.042, 10.459, 8.012], [7.034, 8.044, 7.889], [0.086, 0.824, 7.948], [4.993, 6.322, 7.591], [9.786, 8.22, 6.383], [7.77, 4.099, 7.005], [7.988, 9.005, 10.184], [9.235, 4.966, 9.224], [5.144, 1.0, 9.586], [6.305, 4.276, 6.347], [5.329, 0.082, 6.628], [7.587, 6.346, 14.597], [7.97, 1.132, 6.9], [10.423, 5.112, 8.132], [3.272, 7.579, 9.099], [2.011, 3.132, 18.02], [6.787, 4.738, 20.518], [5.55, 8.161, 24.26], [1.645, 6.211, 18.258], [1.64, 4.575, 20.214], [4.462, 9.511, 18.376], [1.728, 9.945, 18.195], [5.467, 2.722, 15.838], [8.312, 2.909, 22.498], [1.592, 9.906, 23.886], [4.178, 1.157, 22.787], [9.581, 1.224, 20.654], [9.426, 4.659, 22.787], [3.091, 4.77, 18.73], [5.59, 6.404, 22.304], [4.763, 3.203, 18.405], [7.11, 6.788, 19.182], [4.645, 8.16, 20.725], [7.991, 8.155, 24.312], [2.74, 1.157, 24.311], [3.063, 6.407, 22.499], [4.685, 1.245, 20.566], [0.299, 8.159, 24.258], [4.289, 4.613, 20.547], [5.55, 4.656, 24.262], [0.342, 9.905, 22.301], [2.74, 4.656, 24.314], [1.591, 6.406, 23.886], [7.991, 1.156, 24.31], [6.844, 9.906, 23.888], [4.185, 6.53, 18.729], [1.592, 2.905, 23.886], [9.828, 8.09, 20.712], [0.34, 6.407, 22.3], [10.147, 2.427, 18.408], [0.67, 9.79, 20.213], [1.773, 8.074, 20.058], [3.063, 2.908, 22.498], [8.314, 9.906, 22.497], [8.311, 6.408, 22.496], [0.509, 6.608, 16.48], [9.558, 4.698, 20.52], [9.602, 6.287, 18.359], [-0.13, 8.665, 16.06], [7.991, 4.658, 24.314], [5.59, 2.899, 22.304], [8.083, 4.988, 18.969], [0.34, 2.898, 22.302], [0.115, 10.34, 16.993], [7.075, 10.211, 19.319], [6.843, 2.905, 23.888], [5.356, 9.942, 20.118], [2.912, 8.154, 18.355], [0.338, 6.39, 20.046], [0.666, 2.747, 20.246], [5.523, 6.368, 20.225], [4.177, 4.658, 22.79], [5.722, 3.038, 20.212], [2.74, 8.156, 24.312], [5.591, 9.905, 22.304], [8.721, 11.073, 16.911], [9.428, 1.158, 22.785], [6.843, 6.407, 23.888], [3.063, 9.907, 22.497], [0.3, 4.659, 24.256], [4.178, 8.159, 22.787], [5.55, 1.158, 24.26], [0.299, 1.157, 24.258], [1.684, 1.119, 20.348], [8.493, 1.043, 18.877], [0.039, 4.25, 16.514], [9.428, 8.158, 22.785], [6.523, 2.606, 13.428], [3.839, 6.591, 14.919], [9.693, 8.643, 13.519], [7.422, 2.685, 19.245], [6.343, 4.05, 11.107], [0.931, 1.622, 16.193], [2.394, 7.866, 16.503], [3.61, 1.15, 17.157], [1.383, 5.905, 14.966], [9.795, 9.874, 18.774], [6.752, 6.498, 11.225], [2.463, 1.815, 12.6], [7.538, 4.831, 13.972], [10.064, 4.504, 14.15], [7.706, 8.283, 17.289], [6.37, 6.85, 15.522]]}, "run_times": ["melt and quench of 2 cells with the learned potential PET-MAD, 64 runs (160 atoms): 3,698 to 8,943 s each on 4 vCPUs (AMD EPYC, Intel Xeon).", "r²SCAN relaxation, 128 runs (160 atoms): 133 to 767 s each on 16 vCPUs (AMD EPYC, Intel Xeon).", "HSE06 single point, 4 runs (160 atoms): 456 to 1,087 s each on 16 vCPUs (AMD EPYC, Intel Xeon)."]}